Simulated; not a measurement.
{"formula": "Mn2Si(P2O7)2", "space_group": "C2/c", "property": "magnetocrystalline anisotropy and orbital moments", "method": {"name": "r²SCAN with spin–orbit coupling, in the projected form, by second variation, without the spins' canting", "program": "dft", "known_error": "On insulators with first-row d³ or high-spin d⁵ ions in our tests, it missed the measured anisotropy by up to 0.35 meV per magnetic atom. On eight of those in the DFT code, second variation missed by up to 0.13 meV, which was half of that crystal's measured value, and gave the wrong sign for one with a tiny anisotropy. r²SCAN has no unique form for spins that can tilt. On 60 random magnets with small cells, in the DFT code but with older PAW data and coarser k-meshes, the spin–orbit part in its multicollinear form, which we trust less, differed from the projected form's by a median of 21%, and had the other sign for 6."}, "notes": ["The anisotropy is for 0 K, and includes the dipolar energy.", "An element's sites are numbered as they come in the structure.", "The remaining notes are on the crystal's structure and ground state.", "In our tests on oxides of divalent Mn or Ni, the gap in r²SCAN with a U was mostly too narrow, by up to 1.8 eV.", "r²SCAN+U can choose the wrong magnetic order, or give one to a crystal that really has none."], "caution": "Some of these results are doubtful; see the notes after them.", "structure": {"cell": {"a": 17.14, "b": 5.072, "c": 12.411, "beta": 103.35}, "sites": [["Mn", "8f", 0.2461, 0.1544, 0.1313], ["Si", "4e", 0, 0.8511, 0.25], ["P", "8f", 0.1218, 0.3583, 0.6324], ["P", "8f", 0.1338, 0.169, 0.4147], ["O", "8f", 0.0433, 0.3363, 0.6765], ["O", "8f", 0.0636, 0.037, 0.3296], ["O", "8f", 0.0914, 0.2156, 0.5153], ["O", "8f", 0.1393, 0.3591, 0.1177], ["O", "8f", 0.153, 0.426, 0.3697], ["O", "8f", 0.1891, 0.1942, 0.7014], ["O", "8f", 0.2015, 0.0238, 0.9529]], "relaxed_in": "r²SCAN+U (U = 1.7 eV on Mn)", "starting_structure": "a measured one from the Crystallography Open Database"}, "values": {"anisotropy_constant_MJ_per_m3": 0.003, "anisotropy_energy_meV_per_magnetic_atom": 0.0025, "easy_axis": "b", "hard_axis": "[0.16 0 1]", "direction_is_clear_of_the_known_error": false}, "ground_state": {"method": "r²SCAN+U", "program": "dft", "energy_above_hull_meV_per_atom": 0, "magnetic_order": "antiferromagnetic"}, "notes_on_the_results": {"notes": ["In the calculated order, spins are parallel out to 3.43 Å, and opposed in all of the Mn–Mn pairs at 3.87 Å and in none at 5.07 Å. The real crystal's pattern can be another.", "Spin–orbit coupling is added to the collinear state by second variation. In r²SCAN the spin moments within atomic spheres are Mn ±4.19, O7 ±0.04 μB. This calculation leaves out the U, so its moments and gap differ from the ground state's. Without spin–orbit coupling, and on a rough k-mesh, the gap is about 3.8 eV.", "The easiest direction comes out as b. Spins along a cost 0.0025 meV per magnetic atom more, and along [0.16 0 1], the hardest, 0.0329. The barrier between the first two is K = 0.0030 MJ/m³. K is less than semilocal functionals usually miss by in an insulator, so which direction is easier isn't settled.", "In meV per magnetic atom, the energy along a less that along b is made of +0.0011 from spin–orbit coupling in second variation and +0.0014 from the dipolar fields between the atoms (without a sample's shape). Half the change in each element's spin–orbit energy is Mn −0.0027, Si +0.0000, P +0.0017, O +0.0017. That splits what two elements cause together equally between them, and would add up to the first part if second order were exact.", "Orbital moments projected on orthogonalised (Löwdin) atomic orbitals are all under 0.002 μB.", "The elements' parts nearly cancel, so second variation may be far off a self-consistent result.", "The dipolar part is summed over the spin density of the run without spin–orbit coupling. It leaves out each atom's field on itself, taking an atom to be all the points that lie nearest to it. With touching spheres as the atoms, it would be +0.0085 meV per magnetic atom, in place of +0.0014.", "In its projected form, r²SCAN sees the spin density only along the direction that is being tested, so a tilt of the spins away from that direction has no exchange field. Symmetry lets the spins cant when they lie along some of these directions. The projected form leaves out the energy of that canting, which can exceed the whole anisotropy, and reverse its sign. Second variation in the multicollinear form, which includes canting but can also give an ion a false anisotropy, above all one of spin ½, would make the whole energy along a less that along b −0.0013 meV per magnetic atom, in place of +0.0025, and [1 0 0.07] the easiest direction.", "The finest k-mesh has 200 points, with a smearing of 0.05 eV. The directions are compared by their free energies at that smearing. The PAW data and the cutoff, of 594 eV, are the defaults of the DFT code."]}, "run_times": {"this_property": ["r²SCAN single point (42 atoms, 25 k-points, spin-polarised): 24 s on 8 vCPUs (Intel Xeon).", "NumPy and SciPy, dipolar sum over the spin density: 28 s on 8 vCPUs (Intel Xeon).", "r²SCAN single point with force-theorem magnetic anisotropy, continued from the converged state, 3 runs (42 atoms, 25 k-points, spin-polarised): from 72 s to 5.5 min (200-point k-mesh for the non-self-consistent bands) on 8 vCPUs (Intel Xeon), summing to 11 min.", "Together these used 97 vCPU-minutes."]}}